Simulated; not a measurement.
{"formula": "C7H6N6O6", "space_group": "P-1", "property": "Bader charges", "method": {"name": "r²SCAN+rVV10, with Bader's analysis of the density", "program": "our DFT code", "known_error": "In our tests on over 100 crystals, our DFT code's and VASP's mean charges of an element differed by 0.01 e in the median, and by about 0.3 e at most, in perchlorates, where our DFT code's match a calculation with all the electrons."}, "notes": ["Sites are numbered by element in the order of the structure's list, and are given only where an element's atoms differ by 0.05 e or more.", "A Bader charge is not an oxidation state: in a salt it's usually smaller, and in an alloy it also counts how the atoms share the space.", "Our own script averages the atoms' charges, and gives any maximum of the density on a bond between two like atoms of a non-metal or metalloid to those atoms."], "caution": "The crystal's structure or ground state is in some doubt; see the notes after the results.", "values": {"mean_charges_e": {"C": 0.5, "H": 0.39, "O": -0.49, "N": -0.48}, "charges_of_unlike_sites_e": {"C1": 0.32, "C2": 0.76, "C3": 0.05, "C4": 0.25, "C5": 0.27, "C6": 0.04, "C7": 1.82, "H1": 0.49, "H2": 0.17, "H3": 0.19, "H4": 0.5, "H5": 0.48, "H6": 0.48, "O1": -0.53, "O2": -0.46, "O3": -0.49, "O4": -0.5, "O5": -0.49, "O6": -0.49, "N1": -1.34, "N2": 0.3, "N3": 0.38, "N4": -1.28, "N5": -1.29, "N6": 0.35}, "mean_basin_volumes_Å3": {"C": 8.1, "H": 3.6, "O": 15.2, "N": 11.2}}, "structure": {"cell": {"a": 7.445, "b": 7.6, "c": 8.922, "alpha": 104.16, "beta": 94.47, "gamma": 100.8}, "sites": [["C", "2i", 0.0596, 0.2523, 0.0953], ["C", "2i", 0.0576, 0.7208, 0.2099], ["C", "2i", 0.12, 0.8303, 0.9739], ["C", "2i", 0.127, 0.3548, 0.8705], ["C", "2i", 0.1768, 0.8109, 0.1182], ["C", "2i", 0.1837, 0.3483, 0.0184], ["C", "2i", 0.2361, 0.798, 0.4573], ["H", "2i", 0.1785, 0.0467, 0.4466], ["H", "2i", 0.2176, 0.9003, 0.9123], ["H", "2i", 0.3238, 0.4105, 0.0732], ["H", "2i", 0.3097, 0.5753, 0.5109], ["H", "2i", 0.3535, 0.0613, 0.5891], ["H", "2i", 0.4194, 0.7877, 0.637], ["O", "2i", 0.0143, 0.1333, 0.3048], ["O", "2i", 0.2659, 0.3739, 0.6517], ["O", "2i", 0.272, 0.3274, 0.3128], ["O", "2i", 0.3786, 0.5816, 0.8685], ["O", "2i", 0.4524, 0.7779, 0.2303], ["O", "2i", 0.449, 0.0245, 0.1499], ["N", "2i", 0.1016, 0.6934, 0.3462], ["N", "2i", 0.1192, 0.2382, 0.2472], ["N", "2i", 0.2662, 0.4429, 0.7905], ["N", "2i", 0.2725, 0.9842, 0.4893], ["N", "2i", 0.3287, 0.7152, 0.5421], ["N", "2i", 0.372, 0.876, 0.1705]], "relaxed_in": "r²SCAN+rVV10", "starting_structure": "a measured one from the Crystallography Open Database"}, "ground_state": {"method": "r²SCAN+rVV10", "program": "our DFT code", "energy_above_hull_meV_per_atom": 537, "magnetic_order": "none"}, "notes_on_the_results": {"notes": ["The remaining notes are on the crystal's structure and ground state.", "In our tests on crystals of molecules, so narrow a gap in r²SCAN+rVV10 was typically 25 to 40% narrower than HSE06's, which may itself be too narrow."]}, "run_times": {"this_property": ["Our DFT code, r²SCAN+rVV10 single point with Bader charges (50 atoms, 96 k-points): 31 s on 16 vCPUs (AMD EPYC)."]}}